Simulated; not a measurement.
{"step": "SiH3N(C(CH3)(NCH(CH3)2))(CH(CH3)2)* → SiH2N(C(CH3)(NCH(CH3)2))(CH(CH3)2)* + H*", "face": "CoSi(100)", "about": "Part of a network of reactions for the thermal atomic layer deposition of CoSi on itself. The slab was cut from the crystal at rev-vdW-DF2's lattice (a = 4.419 Å), and is 7.5 Å thick, with its lowest 50% of atoms held and Co and Si outermost. In rev-vdW-DF2 it had the lowest surface energy, by only 1 to 3%, of 29 endings of 6 low-index faces that aren't polar, each in its smallest cell, at chemical potentials midway between those of the film's equilibria with its two neighbouring solids. In rev-vdW-DF2's tests of this slab with Cl, CO and an adatom, a finer k-mesh than the energies' moved an energy of adsorption by up to 0.008 eV (0.5%), a wider cell (where the site was the same) by 0.005 eV (0.3%), and more held layers by 0.01 eV (0.7%), where the percentages are of those energies' mean size. The clean slab has no moment in rev-vdW-DF2, but r²SCAN+rVV10 has a magnetic state that is 20 meV an atom lower, which isn't used.", "method": "Plane-wave PAW DFT in our DFT code. rev-vdW-DF2 made the structures and vibrations, from starts that learned potentials proposed, and r²SCAN+rVV10, optB88-vdW and RPBE are single points on those structures. optB88-vdW is close kin to rev-vdW-DF2, so their agreement shows little, and RPBE has no dispersion, so it binds large fragments too weakly. A star marks what is adsorbed. Each fragment is alone in its cell on a clean face, where a film that grows is crowded and rough. Energies are electronic, with no zero-point energy unless they say so. The slab is Co64Si64, with its lowest 64 atoms held, in a cell of 1.56 nm² by 27.5 Å, with a dipole correction. Its k-mesh is 2×2 shifted for structures and 2×2 shifted for energies, which are extrapolated from a Gaussian smearing of 0.2 eV. Each energy had a search for lower electronic states. rev-vdW-DF2's also tested for a magnet, and the other methods have spin only where it found one. Wavenumbers are with the slab held still, so by the reduced mass the stretch of a bond to one of its atoms is too low, by up to about half where that atom is much the lighter. Reactants and products are each at their lowest found, and apart, from runs that aren't among those timed here. For a metal complex that any cycle doses, a whole silane, H2, O2, O3 and N2O, that is only among the forms in which it lands from the gas. Free molecules and solids were relaxed in rev-vdW-DF2 too, in cells and meshes of their own, and each method has one cutoff for them and the slab. Atoms count as bonded within 1.22 times the sum of their covalent radii plus 0.1 Å, and hollows of different stacking aren't told apart.", "search": "The learned potential PET-MAD began 18 scans and 40 guesses with the bonds half made, and refined the lowest, which it also tried at 24 other places. Another learned potential climbed from 32 copies of the lowest tops. DFT tried 4 of the lowest paths, and a lower one may exist. Moves between sites and conformers are taken to be faster than the step. One calculator jumped between all these structures, which is the likely cause of any warning on its trajectory's energy.", "known_errors": ["Against 15 barriers of small molecules on Ru, Rh, Ir and NiAl, derived from measurements (three are those of functionals that match molecular beams, one of them RPBE), the mean absolute error was 0.41 eV (46% of the mean size) in rev-vdW-DF2, 0.50 (55%) in r²SCAN+rVV10, 0.35 (39%) in optB88-vdW and 0.16 (18%) in RPBE. On average rev-vdW-DF2 put the 7 from the gas 0.56 eV (77%) too low, the 5 splittings on the surface 0.29 eV (31%) too low and the 3 recombinations 0.28 eV (22%) too high. In rev-vdW-DF2, 29 differences between them of over 0.2 eV (0.87 on average) were 58% off, and 86% had the right sign. So rev-vdW-DF2 missed our pass mark (0.2 eV and 25%, with differences under 50% off and 85% right in sign). RPBE met it. Trends between faces are barely tested. No measured case had a halogen, a precursor or a large ligand, or was on Mo or a silicide.", "A random 162 steps were searched again on PET-MAD alone, about three times as hard and from another seed. In rev-vdW-DF2 its top was over 0.1 eV lower (about 14% of a typical barrier) in 24, and that much higher in 11. Only 10 of the lower ones were converged saddles that lead to the products, and those were at most 0.5 eV lower.", "As a test of the program alone, VASP made r²SCAN+rVV10 single points on the same structures for 1099 steps of smaller fragments without spin. Its barriers differed from our DFT code's by a mean 0.004 eV (0.6% of their mean size), and by at most 0.03."], "outcome": "The top is a saddle that was converged on DFT's forces, with a negative curvature along its mode. DFT relaxations from its two sides gave the structures before and after it. Those could stop at 0.05 eV/Å, so either may be a shelf and no true minimum.", "top_above_the_reactants_eV": {"r²SCAN+rVV10": 0.59, "optB88-vdW": 0.5, "RPBE": 0.27}, "top_above_the_free_molecule_eV": {"r²SCAN+rVV10": -2.27, "RPBE": 0.03, "signs": "too near zero to tell"}, "reaction_energy_eV": {"rev-vdW-DF2": -0.16, "r²SCAN+rVV10": -0.13, "optB88-vdW": -0.2, "RPBE": -0.2, "range": "0.07 eV, 41% of their mean size (0.07 eV without RPBE)", "signs": "agree"}, "rates": {"about": "By transition-state theory, at kT/h over the highest in free energy of the top and the two sides, with no tunnelling, diffusion or count of equivalent paths. Where two fragments meet, a constant is per site, and is to be multiplied by both coverages. The adsorbate's atoms vibrate harmonically on a rigid slab, with imaginary modes and those under 50 cm⁻¹ raised to that, which understates the entropy of what is loosely bound.", "°C": [200, 300, 400], "forward": {"rev-vdW-DF2_zero_point_change_to_the_top_eV": -0.06, "rev-vdW-DF2_prefactor_over_the_top_at_300_°C_per_s": "2.2e+13", "log10_rate_constant_per_s": {"rev-vdW-DF2": [8.3, 9.2, 9.9], "r²SCAN+rVV10": [7.7, 8.7, 9.4], "optB88-vdW": [8.6, 9.5, 10.1], "RPBE": [11.0, 11.5, 11.8], "range": [3.3, 2.8, 2.4], "range_without_RPBE": [0.9, 0.8, 0.7]}}, "backward": {"rev-vdW-DF2_zero_point_change_to_the_top_eV": -0.03, "rev-vdW-DF2_prefactor_over_the_top_at_300_°C_per_s": "1.7e+13", "log10_rate_constant_per_s": {"rev-vdW-DF2": [6.1, 7.4, 8.3], "r²SCAN+rVV10": [5.9, 7.2, 8.1], "optB88-vdW": [6.1, 7.4, 8.3], "RPBE": [8.5, 9.4, 10.0], "range": [2.6, 2.2, 1.9], "range_without_RPBE": [0.2, 0.2, 0.2]}}, "from_the_gas": {"about": "Of an ideal gas that is trapped at every collision, and then either leaves or takes this step, on 15 sites a nm².", "collisions_per_site_and_s_at_10_Pa": [6200.0, 5600.0, 5200.0], "log10_chance_per_collision": {"rev-vdW-DF2": [0.0, 0.0, 0.0], "r²SCAN+rVV10": [0.0, 0.0, 0.0], "optB88-vdW": [0.0, 0.0, 0.0], "RPBE": [-7.2, -7.0, -6.9], "range": [7.2, 7.0, 6.9], "range_without_RPBE": [0.0, 0.0, 0.0]}}}, "in_rev-vdW-DF2": {"apart": {"SiH3N(C(CH3)(NCH(CH3)2))(CH(CH3)2)*": "N to 1 Co; N to 1 Si; Si to 1 Co and 1 Si; H to 1 Co", "SiH2N(C(CH3)(NCH(CH3)2))(CH(CH3)2)*": "N to 1 Co; N to 1 Si; Si to 1 Co and 1 Si", "H*": "H to 1 Co and 1 Si"}, "along_the_path": {"before": {"eV_against_the_top_on_the_structures_mesh": -0.08, "parting_Si18–H21_Å": 1.85, "bonded": "N to 1 Si; H to 1 Co (×2); Si to 1 Co"}, "top": {"eV_against_the_top_on_the_structures_mesh": 0.0, "parting_Si18–H21_Å": 2.06, "bonded": "N to 1 Si; H to 1 Co (×2); Si to 1 Co"}, "after": {"eV_against_the_top_on_the_structures_mesh": -0.09, "parting_Si18–H21_Å": 2.4, "bonded": "N to 1 Si; H to 1 Co; Si to 1 Co; H to 2 Co"}}, "at_the_top": {"bonds_to_the_slab_Å": {"N6–Si(s)": [1.91], "H8–Co(s)": [1.83], "Si18–Co(s)": [2.22], "H21–Co(s)": [1.51]}, "own_bonds_Å": {"C1–C5": 1.51, "C5–N6": 1.36, "N6–C7": 1.49, "C7–C9": 1.53, "C7–C13": 1.53, "C5–N17": 1.33, "N17–Si18": 1.86, "Si18–H19": 1.5, "Si18–H20": 1.5, "N17–C22": 1.49, "C22–C24": 1.52, "C22–C28": 1.53}, "bader_charge_e": -0.25, "bader_charges_e": {"C1": 0.01, "C5": 1.01, "N6": -1.34, "C7": 0.34, "C9": 0.01, "C13": 0.03, "N17": -1.37, "Si18": 2.09, "C22": 0.33, "C24": 0.0, "C28": 0.03}, "work_function_eV": {"clean": 4.79, "with_it": 3.75}, "d_band_centre_of_the_bonded_atoms_when_clean_eV": -1.05, "largest_move_of_a_slab_atom_Å": 0.24, "wavenumbers_cm-1": "351i 39 46 62 71 76 89 106 134 143 156 188 203 209 242 250 265 281 319 339 370 386 394 426 435 442 475 514 529 543 577 685 748 778 822 852 866 887 901 912 923 932 957 977 1012 1040 1082 1094 1113 1134 1154 1159 1191 1253 1293 1338 1343 1346 1349 1362 1365 1370 1413 1423 1428 1428 1433 1437 1444 1447 1454 1463 1476 1859 2089 2098 2550 2927 2932 2942 2946 2947 2989 2993 2996 3000 3009 3011 3015 3022 3029 3031 3127", "structure_Å": "C1 0.00 0.00 3.49; H2 -0.01 0.06 4.59; H3 -1.03 -0.20 3.15; H4 0.60 -0.85 3.18; C5 0.48 1.27 2.84; N6 1.60 1.29 2.08; C7 2.87 0.71 2.59; H8 3.59 0.81 1.72; C9 2.93 -0.77 3.00; H10 3.99 -1.07 3.03; H11 2.43 -1.42 2.26; H12 2.51 -0.94 4.00; C13 3.47 1.60 3.68; H14 4.45 1.21 3.99; H15 2.81 1.63 4.56; H16 3.59 2.63 3.31; N17 -0.25 2.38 2.94; Si18 0.51 3.94 2.25; H19 -0.37 4.98 2.88; H20 1.75 3.99 3.11; H21 1.98 4.29 0.85; C22 -1.49 2.42 3.76; H23 -1.87 1.39 3.84; C24 -2.60 3.25 3.13; H25 -3.53 3.10 3.71; H26 -2.37 4.32 3.11; H27 -2.80 2.91 2.10; C28 -1.14 2.92 5.17; H29 -2.03 2.90 5.80; H30 -0.36 2.30 5.64; H31 -0.77 3.96 5.12; Si(s) 1.66 1.78 0.23; Co(s) 3.84 0.78 -0.10; Co(s) 0.75 3.94 0.04"}}, "notes": ["Whatever has over nine atoms other than H is in a wider cell than the rest. Each energy is taken against its own cell's clean slab."], "doubts": ["Some of these results are doubtful; see the notes after them."], "notes_on_the_results": {"doubts": ["On PET-MAD the molecule broke as it landed in 14 of 112 tries, so it probably also has a faster way to split than this one."]}, "run_times": ["a search for a fragment's poses with the learned potential PET-MAD (159 atoms): 2,349 s on 16 vCPUs (AMD EPYC).", "a search for a step's saddles with the learned potential PET-MAD (159 atoms): 4,716 s on 16 vCPUs (Intel Xeon).", "rev-vdW-DF2 search for a saddle and its ends in our DFT code, with the learned potential PET-MAD choosing the steps, 2 runs (159 atoms): 1,398 to 1,980 s each on 16 vCPUs (AMD EPYC, Intel Xeon).", "rev-vdW-DF2 relaxation of a slab in our DFT code (128 atoms): 64 s on 16 vCPUs (AMD EPYC).", "rev-vdW-DF2 single point on a slab in our DFT code, with a search for lower electronic states, 3 runs (128 to 159 atoms): 39 to 8,102 s each on 16 vCPUs (AMD EPYC, Intel Xeon).", "r²SCAN+rVV10 single point on a slab in our DFT code, with a search for lower electronic states, 2 runs (128 to 159 atoms): 226 to 262 s each on 16 vCPUs (AMD EPYC).", "optB88-vdW single point on a slab in our DFT code, with a search for lower electronic states, 2 runs (128 to 159 atoms): 64 s each on 16 vCPUs (AMD EPYC).", "RPBE single point on a slab in our DFT code, with a search for lower electronic states, 2 runs (128 to 159 atoms): 42 to 54 s each on 16 vCPUs (AMD EPYC).", "searches for saddles and their ends with a learned potential, and not DFT (159 atoms): 24 s on one shared H100.", "rev-vdW-DF2 force constants of an adsorbate by finite differences in our DFT code, 6 runs (159 atoms): 921 to 3,603 s each on 16 vCPUs (AMD EPYC, Intel Xeon)."]}